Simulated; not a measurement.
{"property": "formation energy and charge levels of a defect in a 2D semiconductor or insulator", "host": "monolayer WSe₂ (2H)", "formula": "WSe2", "defect": "Pd on a site of W beside O on a site of Se", "symbol": "Pd_W–O_Se", "series": ["Atoms on a site of W, beside O on a site of Se, in monolayer WSe₂, with what is put in changing", "Monolayers with Pd on the site of a cation beside O on the site of an anion, with the host changing"], "method": "Plane-wave PAW DFT in our DFT code, on a free-standing monolayer that repeats only in its plane, with no symmetry and no vibrations. r²SCAN+rVV10 made 90 rough relaxations in a cell of 48 sites at one k-point, from different sites, remade bonds, random moves and net spins, and from the lowest neutral shapes among 120 relaxations in a learned potential. The search had no starts from the learned potential PET-MAD. In 3,051 other cases its starts gave a neutral form over 0.1 eV (4% of a typical gap) below the other first starts' in 1.0%, and such a form of another defect in 2.4%. That test covered only neutral states. r²SCAN+rVV10 relaxed the lowest few at each charge in the main cell of 108 sites at Γ, and HSE06, which has no dispersion here, relaxed the lowest few of those, and each charge's shape at the next. r²SCAN+rVV10 also tried HSE06's lowest. rev-vdW-DF2 relaxed only r²SCAN+rVV10's lowest, or failing that HSE06's. Each of these three functionals has its own lattice, which is held. Forces were brought under 0.025 eV/Å. The charges from −2 to +2 were tried. The screened hybrid is a single point on HSE06's structure. It is r²SCAN with a share of exact exchange that follows the sheet's calculated screening, from 6% at short range to 100% at long range. Spin–orbit coupling is only in the values that name it, which are single points with any moment along the normal. Each listed charge's lowest state in the main cell was tested by our DFT code's search for lower electronic states. A charged cell is corrected to a lone defect by our own form of the dielectric-slab correction (after Komsa and others, Phys. Rev. X 4, 031044), with r²SCAN+rVV10's static polarisabilities and the far atoms' potentials.", "lab_check_and_known_error": "This kind missed its lab check for levels, sites and ionisation energies, and passed it for the type of doping. The levels were measured by tunnelling in Mo and W dichalcogenides on substrates, while these sheets are free, and are themselves uncertain by 0.1 to 0.35 eV. With spin–orbit shifts added, HSE06's one-electron levels missed 21 measured depths by 0.30 eV on average (14% of the gap, against a mark of 10%), mostly by being shallower, and ordered 87% of clearly different pairs rightly. Its charge transition levels missed 12 by 0.29 eV (15%), the screened hybrid's by 0.27 (14%), and both ordered only 55% rightly. HSE06 had the measured type of doping in 24 of 26 cases, and the site, shape or spin in 10 of 14, some of them measured on thicker crystals, and two hosts' ionisation energies missed by 3% on average. Before doubtful measurements were set aside those were 25 of 29, 10 of 15 and, for three hosts, 6%. No formation energy was checked against a measurement. In r²SCAN+rVV10, and mostly in Mo and W dichalcogenides, a cell about twice as large moved formation energies and levels by 0.02 eV on average (under 1% of the mean energy or gap), though a shallow carrier's can move by 0.2. In that functional VASP repeated 49 formation energies to 0.02 eV on average (0.7% of their mean size), and 99 levels to under 0.01 eV (0.3% of the gap). In 59 cases from across this kind, a search with three times the starts found an HSE06 state that was over 0.1 eV lower (4% of a typical gap) at 10 of 195 charges, by up to 0.85 eV, though at none in a Mo or W dichalcogenide.", "definitions": "A defect counts as named while its guests stay near their sites and no other atom leaves its own by most of a bond. Other defects of the same atoms, such as swaps, weren't searched in full. Charge transition levels are thermodynamic, between the lowest shapes and spins found at each charge, and include the weakly screened energy of charging a sheet in vacuum. Of the band gaps, only the screened hybrid's and G₀W₀'s have that energy too, so a level just beyond another method's edge (a negative depth) can be inside a free sheet's gap. The screened hybrid's depths can be a few tenths of an eV too large, as its gap is mostly wider than G₀W₀'s and lacks spin–orbit coupling. A substrate or a dielectric would narrow the gap, and make donors and acceptors shallower. A carrier spreads over the cell if its mean weight on the outer half of the atoms is over 60% of that on all. A charge that is only such a carrier isn't counted, and a method that doesn't hold a charge has no value for its levels. A defect that is positive at mid-gap acts as a donor, and one that is negative as an acceptor, while a neutral one may still be a deep trap. There two charges are given where a level lies within 0.1 eV, and a neutral defect's spread carrier counts as given up. The screening length is 2π times the in-plane polarisability. One-electron levels are Kohn–Sham eigenvalues above that method's valence band, aligned by the far atoms with no charge correction. They're among the ten bands on either side of the last filled one, less those that spread over the cell. Without spin or spin–orbit coupling each holds two electrons. HSE06's solid reservoirs have r²SCAN+rVV10's cells, which are scaled to its own minimum unless they hold layers, chains or molecules. In a limit that is rich in one of the host's elements, the monolayer sets the other's, and no further compound is considered. A method in which the monolayer is unstable against its elements has no such limits. Heights count from the bent sheet, and nearest atoms are in Å from the defect's middle, with z along the normal. Moments are Hirshfeld's. A small v is a vacancy.", "notes": ["HSE06 suits metals poorly, so its formation energies that rest on metallic Pd are less sure, though the levels don't rest on that. In HSE06, r²SCAN+rVV10 and rev-vdW-DF2 that metal has a cohesion of about 3.0, 4.4 and 4.0 eV an atom.", "Pd_W–O_Se(0) is counted, in r²SCAN+rVV10 and the runs that start from it, with a net spin of 0 μB.", "Pd_W–O_Se(0) has another spin within 0.05 eV in HSE06, so its spin is undecided.", "Pd_W–O_Se(-2) has opposed moments in HSE06, which favours them, so it may be a broken-symmetry stand-in for the true spin state. Its largest moment is 0.4 μB there, and 0.0 in r²SCAN+rVV10.", "In HSE06 the level to the charge +2 lies well inside the valence band, and isn't listed.", "In the screened hybrid the charge -2 is stable over less than 0.15 eV, which is within the method's error."], "host_values": {"lattice_constants_Å": {"HSE06": [3.287], "r²SCAN+rVV10": [3.299], "rev-vdW-DF2": [3.304]}, "bonds_in_HSE06_Å": {"W–Se": [2.52]}, "band_gap_eV": {"HSE06": 2.08, "screened hybrid": 2.58, "r²SCAN+rVV10": 1.7, "rev-vdW-DF2": 1.6, "r²SCAN+rVV10 with spin–orbit coupling": 1.41, "G₀W₀ from r²SCAN, on HSE06's structure": 2.35}, "valence_band_from_the_vacuum_eV": {"HSE06": -5.47, "screened hybrid": -5.77, "r²SCAN+rVV10": -5.34, "rev-vdW-DF2": -5.31, "r²SCAN+rVV10 with spin–orbit coupling": -5.09}, "static_screening_length_in_r²SCAN+rVV10_Å": 44.1, "formation_energy_eV_per_formula_unit": {"HSE06": -1.94, "r²SCAN+rVV10": -1.62, "rev-vdW-DF2": -1.48}}, "formation_energy_when_neutral_eV": {"caution": "Some of these results are doubtful; see the notes after them.", "from fcc Pd, O₂ gas, bcc W and solid Se (P3_121)": {"HSE06": 2.01, "r²SCAN+rVV10": 1.54, "rev-vdW-DF2": 1.35}, "on the two limits": "They are lower bounds, since a guest's own compounds with the host's elements may form first, which can raise them by several eV.", "W-rich, with Pd from fcc Pd and O from O₂ gas": {"HSE06": 1.04, "r²SCAN+rVV10": 0.73, "rev-vdW-DF2": 0.61}, "Se-rich, with Pd from fcc Pd and O from O₂ gas": {"HSE06": 0.06, "r²SCAN+rVV10": -0.08, "rev-vdW-DF2": -0.13}, "notes_on_the_results": {"caution": ["At the charge 0, r²SCAN+rVV10 has another shape or spin than HSE06, and rev-vdW-DF2 starts from that."]}}, "energy_to_part_it_into_its_two_neutral_defects_eV": {"HSE06": 0.37, "r²SCAN+rVV10": 0.3, "rev-vdW-DF2": 0.31}, "charge_with_the_Fermi_level_at_mid_gap": {"HSE06": "0", "screened hybrid": "0", "r²SCAN+rVV10": "0", "rev-vdW-DF2": "0"}, "charges_stable_within_the_gap": {"HSE06": [1, 0, -1], "screened hybrid": [1, 0, -1, -2]}, "charge_transition_levels": [{"transition": "(+1/0)", "caution": "Some of these results are doubtful; see the notes after them.", "from_the_vacuum_eV": {"HSE06": -5.08, "screened hybrid": -5.1, "r²SCAN+rVV10": -5.1, "rev-vdW-DF2": -5.15, "r²SCAN+rVV10 with spin–orbit coupling": -5.08}, "above_the_valence_band_eV": {"HSE06": 0.39, "screened hybrid": 0.67, "r²SCAN+rVV10": 0.24, "rev-vdW-DF2": 0.16, "r²SCAN+rVV10 with spin–orbit coupling": 0.01}, "below_the_conduction_band_eV": {"HSE06": 1.68, "screened hybrid": 1.91, "r²SCAN+rVV10": 1.46, "rev-vdW-DF2": 1.44, "r²SCAN+rVV10 with spin–orbit coupling": 1.4}, "notes_on_the_results": {"caution": ["At the charge 0, r²SCAN+rVV10 has another shape or spin than HSE06, and rev-vdW-DF2 starts from that."]}}, {"transition": "(0/-1)", "caution": "Some of these results are doubtful; see the notes after them.", "from_the_vacuum_eV": {"HSE06": -4.11, "screened hybrid": -4.13, "r²SCAN+rVV10": -4.16, "rev-vdW-DF2": -4.17, "r²SCAN+rVV10 with spin–orbit coupling": -4.14}, "above_the_valence_band_eV": {"HSE06": 1.37, "screened hybrid": 1.64, "r²SCAN+rVV10": 1.18, "rev-vdW-DF2": 1.14, "r²SCAN+rVV10 with spin–orbit coupling": 0.95}, "below_the_conduction_band_eV": {"HSE06": 0.71, "screened hybrid": 0.94, "r²SCAN+rVV10": 0.52, "rev-vdW-DF2": 0.46, "r²SCAN+rVV10 with spin–orbit coupling": 0.46}, "notes_on_the_results": {"caution": ["At the charge 0, r²SCAN+rVV10 has another shape or spin than HSE06, and rev-vdW-DF2 starts from that."]}}, {"transition": "(-1/-2)", "from_the_vacuum_eV": {"HSE06": -3.2, "screened hybrid": -3.22, "r²SCAN+rVV10": -3.27, "rev-vdW-DF2": -3.34, "r²SCAN+rVV10 with spin–orbit coupling": -3.25}, "above_the_valence_band_eV": {"HSE06": 2.28, "screened hybrid": 2.55, "r²SCAN+rVV10": 2.08, "rev-vdW-DF2": 1.97, "r²SCAN+rVV10 with spin–orbit coupling": 1.84}, "below_the_conduction_band_eV": {"HSE06": -0.2, "screened hybrid": 0.03, "r²SCAN+rVV10": -0.37, "rev-vdW-DF2": -0.37, "r²SCAN+rVV10 with spin–orbit coupling": -0.43}}], "agreement_of_the_methods": "HSE06, r²SCAN+rVV10 and rev-vdW-DF2 agree on the sign of the formation energy from the elements, and span 0.66 eV, or 33% of the largest. HSE06, screened hybrid, r²SCAN+rVV10 and rev-vdW-DF2 agree on its charge at mid-gap. From the vacuum, the 4 functionals' (+1/0) levels span 0.07 eV, or 3% of HSE06's gap. From the vacuum, the 4 functionals' (0/-1) levels span 0.06 eV, or 3% of HSE06's gap. From the vacuum, the 4 functionals' (-1/-2) levels span 0.14 eV, or 7% of HSE06's gap.", "states": [{"charge": 1, "method": "HSE06", "net_spin_μB": 1, "structure": "One Pd lies 0.21 Å along the normal and 0.47 Å sideways from a site of W, with 5 Se at 2.42 (×2), 2.46 (×2) and 2.74 Å and 4 W at 2.94, 3.00, 3.29 and 3.49 Å. One O lies 0.58 Å inwards and 0.37 Å sideways from a site of Se, with 2 W at 1.92 and 1.99 Å. The two sites are 2.52 Å apart. The Pd and the O are 3.05 Å apart.", "largest_moments_μB": ["W 0.36", "W 0.34", "W 0.09"], "Bader_charges_e": ["Pd +0.08", "O -1.10"], "one_electron_levels_in_the_gap_eV": {"HSE06": ["0.19: up, filled, 63% on W, 32% on Se", "1.03: up, empty, 54% on W, 37% on Se, 7% on Pd", "1.25: up, empty, 53% on W, 34% on Se, 11% on Pd", "1.58: up, empty, 63% on Se, 26% on Pd, 11% on W", "1.90: up, empty, 75% on W, 23% on Se", "1.04: down, empty, 60% on W, 32% on Se, 5% on Pd", "1.12: down, empty, 49% on W, 40% on Se, 11% on Pd", "1.43: down, empty, 58% on W, 31% on Se, 8% on Pd", "1.63: down, empty, 64% on Se, 26% on Pd, 10% on W"], "r²SCAN+rVV10 with spin–orbit coupling": ["0.03: filled", "0.42: empty", "0.47: empty", "0.59: empty", "0.65: empty", "0.78: empty", "0.88: empty", "0.93: empty", "1.27: empty"]}, "charge_correction_eV": 0.72, "nearest_atoms": ["Pd 0.06 -1.37 -0.28", "O -0.06 1.37 1.05", "W 1.41 2.02 -0.01", "W -1.60 2.01 -0.02", "Se -1.63 -1.78 1.48", "Se 1.81 -1.98 -1.83", "Se -1.79 -1.89 -1.77", "Se 1.65 -1.87 1.53", "Se -0.06 0.95 -1.73", "W 1.70 -3.80 -0.10", "W -1.74 -3.76 -0.09", "Se -1.67 3.88 1.67", "Se 1.58 3.88 1.68", "Se 3.11 0.98 1.61", "Se -3.25 1.01 1.64", "W 3.31 -0.95 -0.06", "W -3.39 -0.87 -0.05", "W -0.04 4.82 -0.02", "Se -0.03 -4.73 -1.72", "Se -0.03 -4.67 1.56"]}, {"charge": 0, "method": "HSE06", "net_spin_μB": 2, "structure": "One Pd lies 0.15 Å along the normal and 0.54 Å sideways from a site of W, with 5 Se at 2.42 (×2), 2.44 (×2) and 2.91 Å and 4 W at 2.91 (×2) and 3.43 (×2) Å. One O lies 0.61 Å inwards and 0.33 Å sideways from a site of Se, with 2 W at 1.96 Å. The two sites are 2.52 Å apart. The Pd and the O are 3.02 Å apart.", "largest_moments_μB": ["W 0.45", "W 0.44", "W 0.28", "W 0.28", "Se 0.15", "Pd 0.08"], "Bader_charges_e": ["Pd +0.11", "O -1.11"], "one_electron_levels_in_the_gap_eV": {"HSE06": ["0.35: up, filled, 60% on W, 34% on Se", "0.49: up, filled, 59% on W, 34% on Se", "1.37: up, empty, 51% on W, 34% on Se, 13% on Pd", "1.82: up, empty, 49% on W, 39% on Se, 11% on Pd", "1.90: up, empty, 48% on Se, 35% on W, 17% on Pd", "1.32 (×2): down, empty, 54% on W, 36% on Se, 8% on Pd", "1.72: down, empty, 63% on W, 29% on Se, 5% on Pd", "1.93: down, empty, 62% on Se, 26% on Pd, 11% on W"], "r²SCAN+rVV10 with spin–orbit coupling": ["0.25 (×2): filled", "0.72 (×2): empty", "0.90 (×2): empty", "1.14 (×2): empty"]}, "nearest_atoms": ["Pd 0.00 -1.38 -0.22", "O 0.00 1.38 1.00", "W 1.51 2.06 -0.04", "W -1.51 2.06 -0.04", "Se 1.80 -1.86 -1.77", "Se -1.80 -1.86 -1.77", "Se 1.67 -1.77 1.53", "Se -1.67 -1.77 1.53", "Se 0.00 1.05 -1.80", "W -1.73 -3.72 -0.07", "W 1.73 -3.72 -0.07", "Se -1.62 3.92 1.65", "Se 1.62 3.92 1.65", "Se 3.18 1.06 1.61", "Se -3.18 1.06 1.61", "W -3.38 -0.85 -0.05", "W 3.39 -0.86 -0.05", "Se 0.00 -4.65 -1.70", "W 0.00 4.87 -0.03", "Se 0.00 -4.60 1.57"], "next_states_found": [{"higher_by_eV": {"HSE06": 0.01}, "net_spin_μB": 0, "structure": "One Pd lies 0.19 Å along the normal and 0.55 Å sideways from a site of W, with 5 Se at 2.42 (×2), 2.45 (×2) and 2.80 Å and 4 W at 2.91 (×2) and 3.44 (×2) Å. One O lies 0.60 Å inwards and 0.32 Å sideways from a site of Se, with 2 W at 1.96 Å. The two sites are 2.52 Å apart. The Pd and the O are 3.06 Å apart. Its moments are opposed (a broken-symmetry state), so this isn't a true gap between multiplets."}, {"higher_by_eV": {"HSE06": 0.08}, "net_spin_μB": 0, "structure": "One Pd lies 0.21 Å along the normal and 0.53 Å sideways from a site of W, with 5 Se at 2.43 (×2), 2.45 (×2) and 2.74 Å and 4 W at 2.88, 2.98, 3.24 and 3.56 Å. One O lies 0.60 Å inwards and 0.33 Å sideways from a site of Se, with 2 W at 1.91 and 2.00 Å. The two sites are 2.52 Å apart. The Pd and the O are 3.04 Å apart."}]}, {"charge": -1, "method": "HSE06", "net_spin_μB": 1, "structure": "One Pd lies 0.11 Å along the normal and 0.61 Å sideways from a site of W, with 5 Se at 2.42 (×2), 2.43 (×2) and 3.02 Å and 4 W at 2.85, 2.87, 3.44 and 3.47 Å. One O lies 0.66 Å inwards and 0.28 Å sideways from a site of Se, with 2 W at 1.92 and 1.98 Å. The two sites are 2.52 Å apart. The Pd and the O are 3.02 Å apart.", "largest_moments_μB": ["W 0.55", "Se 0.10", "W 0.09", "W -0.05"], "Bader_charges_e": ["Pd +0.12", "O -1.11"], "one_electron_levels_in_the_gap_eV": {"HSE06": ["0.62: up, filled, 58% on W, 36% on Se", "0.70: up, filled, 60% on W, 33% on Se", "1.55: up, empty, 51% on W, 34% on Se, 13% on Pd", "2.07: up, empty, 50% on Se, 31% on W, 19% on Pd", "0.70: down, filled, 61% on W, 33% on Se", "1.50: down, empty, 47% on W, 40% on Se, 12% on Pd", "1.75: down, empty, 63% on W, 29% on Se"], "r²SCAN+rVV10 with spin–orbit coupling": ["0.37: filled", "0.48: filled", "0.54: filled", "0.90: empty", "0.97: empty", "1.11: empty", "1.35 (×2): empty"]}, "charge_correction_eV": 0.76, "nearest_atoms": ["Pd -0.02 -1.40 -0.17", "O 0.02 1.40 0.95", "W -1.44 2.14 -0.06", "W 1.60 2.05 -0.05", "Se 1.78 -1.76 -1.73", "Se 1.68 -1.69 1.53", "Se -1.81 -1.81 -1.76", "Se -1.70 -1.73 1.55", "Se 0.01 1.13 -1.84", "W -1.74 -3.67 -0.06", "W 1.76 -3.65 -0.06", "Se 1.64 3.95 1.62", "Se -1.60 3.98 1.65", "Se -3.13 1.12 1.58", "Se 3.23 1.14 1.64", "W 3.38 -0.73 -0.05", "W -3.41 -0.83 -0.05", "Se 0.01 -4.58 -1.68", "Se 0.01 -4.54 1.58", "W 0.00 4.93 -0.04"], "next_states_found": [{"higher_by_eV": {"HSE06": 0.14}, "net_spin_μB": 3, "structure": "One Pd lies 0.09 Å along the normal and 0.56 Å sideways from a site of W, with 5 Se at 2.42 (×4) and 3.05 Å and 4 W at 2.92 (×2) and 3.42 (×2) Å. One O lies 0.65 Å inwards and 0.33 Å sideways from a site of Se, with 2 W at 1.96 Å. The two sites are 2.52 Å apart. The Pd and the O are 2.99 Å apart."}]}, {"charge": -2, "method": "HSE06", "net_spin_μB": 0, "structure": "One Pd lies 0.69 Å sideways from a site of W, with 4 Se at 2.41 Å and 4 W at 2.83 (×2), 3.44 and 3.47 Å. From it, that site's other neighbours are 1 Se at 3.39 Å. One O lies 0.75 Å inwards and 0.27 Å sideways from a site of Se, with 2 W at 1.92 and 1.96 Å. The two sites are 2.52 Å apart. The Pd and the O are 2.99 Å apart.", "largest_moments_μB": ["W 0.41", "W 0.25", "W -0.23", "W -0.20", "W -0.13", "Pd -0.10"], "Bader_charges_e": ["Pd +0.12", "O -1.11"], "one_electron_levels_in_the_gap_eV": {"HSE06": ["0.07: up, filled, 61% on Se, 31% on W, 5% on O", "0.80: up, filled, 58% on W, 36% on Se", "0.89: up, filled, 60% on W, 35% on Se", "1.80: up, empty, 54% on W, 32% on Se, 13% on Pd", "0.07: down, filled, 56% on Se, 36% on W, 6% on O", "0.90: down, filled, 59% on W, 34% on Se", "1.02: down, filled, 52% on W, 36% on Se, 10% on Pd", "1.81: down, empty, 63% on W, 29% on Se"], "r²SCAN+rVV10 with spin–orbit coupling": ["0.61 (×2): filled", "0.77 (×2): filled", "1.16 (×2): empty"]}, "charge_correction_eV": 3.03, "nearest_atoms": ["Pd 0.01 -1.43 -0.04", "O -0.01 1.43 0.84", "W 1.47 2.19 -0.13", "W -1.55 2.16 -0.13", "Se 1.76 -1.75 -1.67", "Se 1.73 -1.72 1.62", "Se -1.74 -1.72 -1.67", "Se -1.72 -1.68 1.61", "Se -0.02 1.34 -1.99", "W -1.75 -3.64 -0.01", "W 1.75 -3.66 -0.01", "Se 3.12 1.18 1.56", "Se -1.62 4.00 1.59", "Se 1.60 4.01 1.60", "Se -3.17 1.19 1.58", "W -3.39 -0.73 -0.04", "W 3.39 -0.78 -0.03", "Se -0.01 -4.54 -1.64", "Se -0.01 -4.53 1.63", "W 0.00 5.00 -0.08"], "next_states_found": [{"higher_by_eV": {"HSE06": 0.12}, "net_spin_μB": 2, "structure": "One Pd lies 0.64 Å sideways from a site of W, with 4 Se at 2.42 Å and 4 W at 2.87 (×2), 3.44 and 3.48 Å. From it, that site's other neighbours are 1 Se at 3.22 Å. One O lies 0.70 Å inwards and 0.28 Å sideways from a site of Se, with 2 W at 1.91 and 1.99 Å. The two sites are 2.52 Å apart. The Pd and the O are 2.99 Å apart."}]}], "lowest_neutral_shapes_of_the_search": [{"method": "r²SCAN+rVV10, roughly, in the small cell", "above_the_lowest_eV": 0.0, "net_spin_μB": 2, "structure": "One Pd lies 0.14 Å along the normal and 0.52 Å sideways from a site of W, with 5 Se at 2.43 (×2), 2.46 (×2) and 2.92 Å and 4 W at 2.92 (×2) and 3.42 (×2) Å. One O lies 0.61 Å inwards and 0.31 Å sideways from a site of Se, with 2 W at 1.96 Å. The two sites are 2.52 Å apart. The Pd and the O are 2.99 Å apart."}, {"method": "r²SCAN+rVV10, roughly, in the small cell", "above_the_lowest_eV": 0.37, "net_spin_μB": 0, "structure": "One Pd lies 0.29 Å along the normal and 0.63 Å sideways from a site of W, with 1 O at 2.20 Å, 4 Se at 2.37, 2.46, 2.48 and 2.69 Å and 4 W at 2.77, 2.92, 3.21 and 3.60 Å. From it, that site's other neighbours are 1 Se at 3.33 Å. One O lies 0.71 Å inwards and 0.29 Å sideways from a site of Se, with 2 W at 1.97 and 2.02 Å and 1 Pd at 2.20 Å. The two sites are 2.52 Å apart. The Pd and the O are 2.20 Å apart."}, {"method": "r²SCAN+rVV10, roughly, in the small cell", "above_the_lowest_eV": 0.89, "net_spin_μB": 4, "structure": "One Pd lies 0.11 Å along the normal and 0.28 Å sideways from a site of W, with 1 O at 2.28 Å, 5 Se at 2.52, 2.58, 2.61, 2.66 and 2.73 Å and 5 W at 2.99, 3.12, 3.26, 3.48 and 3.54 Å. One O lies 0.66 Å inwards and 0.28 Å sideways from a site of Se, with 2 W at 1.98 and 2.01 Å and 1 Pd at 2.28 Å. The two sites are 2.52 Å apart. The Pd and the O are 2.28 Å apart."}], "run_times": ["r²SCAN+rVV10 single point in our DFT code (48 atoms): 18 s on 4 vCPUs (AMD EPYC).", "r²SCAN+rVV10 rough relaxations of the search, up to eight in turn, in our DFT code, 21 runs (48 atoms): 48 to 969 s each on 4 vCPUs (AMD EPYC, AMD EPYC 9755).", "relaxations with a learned potential, and not DFT (48 atoms): 12 s on one shared H100.", "r²SCAN+rVV10 single point in our DFT code, 7 runs (108 atoms): 47 to 203 s each on 16 vCPUs (AMD EPYC, AMD EPYC 9755, Intel Xeon 6975P-C).", "r²SCAN+rVV10 relaxation in our DFT code, 12 runs (108 atoms): 67 to 210 s each on 16 vCPUs (AMD EPYC).", "HSE06 single point in our DFT code (108 atoms): 17 s on one H200.", "HSE06 relaxation in our DFT code, 17 runs (108 atoms): 15 to 53 s each on one H200.", "HSE06 search for a lower electronic state in our DFT code, 5 runs (108 atoms): 60 to 96 s each on one H100.", "r²SCAN+rVV10 search for a lower electronic state in our DFT code, 6 runs (108 atoms): 579 to 2,871 s each on 16 vCPUs (AMD EPYC 9755, Intel Xeon 6975P-C).", "screened hybrid single point in our DFT code (108 atoms): 36 s on one H200.", "screened hybrid single point with a search for a lower electronic state in our DFT code, 5 runs (108 atoms): 62 to 202 s each on one H100.", "rev-vdW-DF2 single point in our DFT code (108 atoms): 42 s on 16 vCPUs (AMD EPYC).", "rev-vdW-DF2 relaxation with a search for a lower electronic state in our DFT code, 5 runs (108 atoms): 183 to 790 s each on 16 vCPUs (AMD EPYC 9755).", "r²SCAN+rVV10 spin–orbit single point in our DFT code (108 atoms): 15 s on one H200.", "r²SCAN+rVV10 spin–orbit single point with a search for a lower electronic state in our DFT code, 5 runs (108 atoms): 28 to 68 s each on one H100."]}